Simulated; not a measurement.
{"film": "Rh", "face": "Rh(111)", "precursor": "Rh(acac)3", "co_reactants": ["SiH4"], "abbreviations": {"Hacac": "acetylacetone (enol), C5H8O2", "acac": "acetylacetonate, C5H7O2"}, "about": "A calculated cycle of thermal atomic layer deposition (ALD), in growth on one face of the film itself, so it says nothing of nucleation on another material. Its values are calculated, and use a measurement only where they say so. The precursor and the process may never have been tried, and volatility wasn't calculated. * marks an adsorbed species, (g) a gas and (s) a solid. Formulas show which atoms are joined, and no multiple bonds.", "caveat": "In rev-vdW-DF2's tests of this slab with Cl, CO and an adatom, a finer k-mesh than the energies' moved an energy of adsorption by up to 0.01 eV (0.6%), a wider cell (where the site was the same) by 0.04 eV (2.1%), and more held layers by 0.06 eV (3.0%), where the percentages are of those energies' mean size. The clean slab has no moment in rev-vdW-DF2, but r²SCAN+rVV10 has a magnetic state that is 3 meV an atom lower, which isn't used.", "series": ["Thermal ALD on Rh(111) with SiH4, in which the metal's precursor changes", "Thermal ALD on Rh(111) from Rh(acac)3, in which the co-reactant changes", "Thermal ALD from Rh(acac)3 and SiH4, in which the film or its face changes"], "conditions": "Rh(acac)3 at 10 Pa for 2 s, then SiH4 at 100 Pa for 10 s, each followed by 5 s in vacuum.", "method": {"slab": "The slab was cut from the crystal at rev-vdW-DF2's lattice (a = 3.811 Å), and is 6.6 Å thick, with its lowest 50% of atoms held.", "dft": "Plane-wave PAW DFT in our DFT code. Each adsorbed fragment and each step was calculated alone on a slab about 11 to 14 Å wide. Learned potentials proposed poses and paths, and rev-vdW-DF2 gave the structures and the adsorbates' harmonic vibrations. r²SCAN+rVV10, optB88-vdW and RPBE are single points on those. optB88-vdW is close kin to rev-vdW-DF2, so their agreement shows little. RPBE has no dispersion, and can leave a molecule unbound on those structures, which acts as a false barrier to its landing, so its kinetics means little for bulky precursors. r²SCAN+rVV10 would make this slab a magnet, so for states with a moment it ran without spin, and rev-vdW-DF2's change with spin was added. ", "network": "The steps were listed by rule: the loss of each ligand, the scissions of small fragments, chosen transfers of H and of ligands, and the ways to volatile products. A step outside that list may be faster. A metal complex or silane that any of our cycles doses is taken only in the pose in which it lands, even where a step makes it on the face. Some have a form that is lower by 0.2 to about 2 eV, so such a step can be far too slow. A larger ligand breaks down only by the one or two routes that a rough search with the learned potential PET-MAD found easiest, and takes H in one order. That choice matters: for one Ru precursor, adding other cycles' carbon fragments cut the growth 7 to 600 times, and the precursor's own deposition thousands of times.", "rates": "Harmonic transition-state theory, on the adsorbates' own modes less a saddle's lowest, with those under 50 cm⁻¹ raised to that, and ideal gases with their full entropy. There's no tunnelling, and equivalent paths count once. Diffusion and a molecule's landing in its adsorbed state are assumed to have no barrier. An atom joins or leaves a solid, with no barrier, as a bare adatom. On a flat face a lone one usually lies well above the solid, so the last ligand may leave more easily at a real step or island. A metal atom can also do so with one of the face's O, as at a kink, and in a further run with one halogen. Either can give etching, which may or may not be real. Where DFT's layers of a compound film's own elements, or of Al or Zn, gather into islands, atoms also pass straight between those and the solids, which can speed etching as well as growth, though a step's values are a lone adatom's. Other atoms first have to leave theirs.", "simulation": "Our own mean-field rate equations, with 15 sites a nm² and nothing fitted to measurements, ran from the clean face for up to 100 cycles. Residues can go on building up for thousands, so even a growth that isn't marked as still changing may later fall, or stop. By-products never return, one with a metal, Si or B but no C or H leaves no faster than its vapour pressure in that functional allows (where it isn't also a reactant, and the calculated solids and 100 Pa of O2 can make it up; RPBE's is often many powers of ten above the others', and can give false etching), and the face keeps its structure. In a cycle, residues stay on top and block the face, and a solid that their chemical potentials favour is only noted. The precursor was also run by itself, on the steps that all its cycles on this face share, and once more with its metal's carbides, nitrides, oxides and phosphides free to grow and one atomic layer of the film within reach. Any carbon of its own can also become graphite, with no barrier, in a third such run, and in no other. In those three its own O, and its N except on a nitride, are crowded as its other fragments are. No other solid has a surface of its own, so the model can miss the growth of an oxide that ends a real window. The cycles ended sooner only where they repeated exactly, or were very slow to integrate. Any others are marked as still changing if their deposit varied by over 5% plus 0.005 atoms a nm² in the last 30, unless they swing. A swing's mean can depend on the time steps. Si or B that nothing takes up stays adsorbed, so its dose limits itself by assumption. Bare foreign adatoms that are under 1e-20 a site name no solid, unless the face also holds islands of them, or bare carbon chains.", "crowding": "A fragment's binding weakens as in DFT's layers of it, or of one with the same two or more atoms other than H, and steeply beyond the densest, which a small cell can make too sharp for a large ligand. Any other, and NH3, is raised by the layer's spreading pressure times its van der Waals footprint, and if it's volatile by at most its binding. Any attraction in DFT's layers is left out, unless single atoms gather into islands. A gas with a calculated vapour pressure counts as volatile above 1e-4 Pa, a sharp switch that can itself start or stop the growth. Only this cycle's own layers lend their curves, so another cycle on this face may crowd the same fragment differently. A molecule that may lie on top of the layer takes almost no room, so one that evaporates slowly can pile up past a layer. A metal complex's saddle is raised as its reactants are, and any other by the mean of its two sides. There are no hydrogen bonds between unlike species, so NH3 and H2O are hindered too much. In 5678 of our rev-vdW-DF2 calculations of a fragment or a saddle in a layer of another, made after this rule was chosen, the mean rise was 0.52 eV, and 0.80 eV by this rule, whose mean error was 0.50 eV (77% of the rises' mean size). 40% of those layers were of O, CO, Cl or F, and 75% on pure metals. A full layer can jam, since a step's products need their whole size in it, which can give a false lack of growth. Growth can be very sensitive to those sizes: making one residue 7% smaller cut one cycle's a hundredfold, and giving fragments that differ only in H their own sizes, in place of one, moved some onsets by over 200 K, in several functionals alike. The model also assumes that H crowds only H, that bare metal atoms crowd only each other, that a co-reactant's own O, N, halogen, Si, B, Al or Zn species crowd only each other (but for O beside a halide or oxide precursor), and that all the rest crowd each other. In DFT's layers those groups do crowd each other. The assumption stands in for a real layer's defects and for reactions on top of it, so the groups' amounts can add up to more than a real face holds. One further run has a single group. Where a layer was calculated in two cells, and its lone fragment binds more strongly in the wider one than in the narrower, that gain is left out, as is any smaller repulsion."}, "checks_against_measurements": ["This model missed our pass mark against published processes (70% of each outcome right, and temperatures within 50 K, better than guessing their median and 75% in order). So did an earlier version, whose cases guided its changes. It ran at its own doses, on flat faces, and is fitted to no case, but wasn't built blind to any. Growth counted, self-limited or not, at any temperature that the paper tried, unless one foreign solid stayed favoured. The figures are rev-vdW-DF2's. Its new cases are too few for a pass. Of 6 processes that grew the metal, it grew it in 3, but all of those are just old cases with one more dose. In 6 that grew an oxide or a nitride, it grew no metal, but nothing else either. For 7 precursors, its temperatures of decomposition were a mean 219 K from the published ones (42% of the absolute temperature; +162 K with its sign), or 120 K (23%; +40 K) if their carbon can become graphite, against 85 K for guessing their median. Many of the published ones are only upper bounds, and one is disputed. On the old cases, which are no test of the changes, it grew the metal in 19 of the 24 that did (RPBE in 4, and rev-vdW-DF2 in 2 if every adsorbate crowds every other), and wrongly in 3 of the 11 that didn't. It was off by 78 K (16%; +58 K) in 18 lowest reported temperatures of growth, against 47 K for guessing, and by 267 K (50%; +255 K) in 8 of decomposition, or 126 K (24%; +37 K) with graphite, against 86 K. Temperatures outside 50 to 650 °C count as those ends, and without graphite 9 of the 15 precursors didn't decompose below 650 °C. Most of the processes that grew the metal burn the ligands of Ru, Rh or Ir, and none confirms the model's growth from a chloride, or of a silicide or an aluminide.", "Against the tabulated enthalpies of 26 whole reactions of 12 precursors (halides, carbonyls and RuO₄), for each molecule of precursor, the mean absolute error was 1.57 eV (47% of the mean size) in rev-vdW-DF2, 1.59 (47%) in r²SCAN+rVV10, 1.94 (57%) in optB88-vdW and 1.76 (52%) in RPBE. Every one was too far uphill in every method, so the methods' spread doesn't show this error. VASP repeated three of them in all but RPBE, and was a further 0.05 to 0.36 eV uphill (2% to 13% of the error). In rev-vdW-DF2, 93 differences between them of over 0.3 eV (5.1 on average) were 15% off, and 95% had the right sign. So rev-vdW-DF2 missed our pass mark (0.5 eV and 15%). For 3 that burn two precursors' ligands, the mean absolute error was 5.53 eV (8.9% of the mean size) in rev-vdW-DF2, 4.46 (7.1%) in r²SCAN+rVV10, 5.67 (9.1%) in optB88-vdW and 4.88 (7.8%) in RPBE. So rev-vdW-DF2 missed our pass mark (the same).", "Against 15 barriers of small molecules on Ru, Rh, Ir and NiAl, derived from measurements (three are those of functionals that match molecular beams, one of them RPBE), the mean absolute error was 0.41 eV (46% of the mean size) in rev-vdW-DF2, 0.50 (55%) in r²SCAN+rVV10, 0.35 (39%) in optB88-vdW and 0.16 (18%) in RPBE. On average rev-vdW-DF2 put the 7 from the gas 0.56 eV (77%) too low, the 5 splittings on the surface 0.29 eV (31%) too low and the 3 recombinations 0.28 eV (22%) too high. In rev-vdW-DF2, 29 differences between them of over 0.2 eV (0.87 on average) were 58% off, and 86% had the right sign. So rev-vdW-DF2 missed our pass mark (0.2 eV and 25%, with differences under 50% off and 85% right in sign). RPBE met it. Trends between faces are barely tested. No measured case had a halogen, a precursor or a large ligand, or was on Mo or a silicide.", "Against 9 binding energies of H, O and small molecules on Ru, Rh and Ir, derived from measurements, the mean absolute error was 0.33 eV (29% of the mean size) in rev-vdW-DF2, 0.49 (43%) in r²SCAN+rVV10, 0.33 (29%) in optB88-vdW and 0.29 (25%) in RPBE. In rev-vdW-DF2, all of them were too strong. RPBE's error is mostly that of NH₃ and two alkanes, which it binds too weakly or not at all. In rev-vdW-DF2, 7 differences between them of over 0.2 eV (0.61 on average) were 25% off, and 100% had the right sign. So rev-vdW-DF2 missed our pass mark (0.2 eV and 25%, with differences under 50% off and 85% right in sign). Trends between faces are barely tested. No measured case had a halogen, a precursor or a large ligand, or was on Mo or a compound."], "this_network": {"fragments": 62, "steps": {"with a saddle": 81, "with no saddle on their lowest proposed path": 3, "with an estimated top": 5, "dropped, since a fragment of theirs falls apart by itself": 1}, "layers": 13}, "how_steps_are_given": "Each functional's list is the reaction energy and the barrier (electronic, in eV), and log10 of the rate constant per second at 200, 300 and 400 °C. All are for the bare face, and count from reactants that lie apart, so crowding changes them. A rate is the constant times each reactant's coverage, and a landing's is for one site at its dose's pressure. The bonds and the prefactor are rev-vdW-DF2's, and the prefactor goes with the electronic barrier at 300 °C. The lists of fastest steps rank only scissions, chosen transfers and desorption, and not additions or most other reverse steps, which may be faster.", "cycle": {"simulation": "rev-vdW-DF2's at 400 °C", "outcome": "no growth of Rh, with solid Si favoured", "route": "A closed route for one unit of film, which doesn't run at any useful rate. It's pieced together from the commonest steps in any of that simulation's cycles, with a preference for taking up a co-reactant and for ordinary by-products.", "net": {"reaction": "Rh(acac)3(g) + 3/2 SiH4(g) → Rh(s) + 3/2 SiH3OC(CH3)(CHC(CH3)(O))(g) + 3/2 Hacac(g)", "electronic energy, and free energy at 200, 300 and 400 °C with each gas at 1 bar, in eV": {"rev-vdW-DF2": [-1.05, -1.72, -1.87, -2.02], "r²SCAN+rVV10": [-0.86, -1.53, -1.68, -1.83], "optB88-vdW": [-0.8, -1.46, -1.62, -1.77], "RPBE": [-1.17, -1.84, -1.99, -2.14]}, "agreement": "The functionals agree on the sign at 300 °C, where they differ by up to 0.37 eV, or 21% of its mean size.", "by_other_methods": {"about": "Enthalpy at 298 K, partly from measurement. The gases and the solid's free atoms are in each method, in Gaussians, with rev-vdW-DF2's vibrations. The atoms condense by their elements' measured enthalpies of sublimation (CRC Handbook, 2000), and a compound forms from its elements in rev-vdW-DF2. It has no spin–orbit coupling, whose lowering of a heavy atom would put deposition further downhill. No rate or simulation uses it. Against the tabulated enthalpies of 12 reductions of gaseous halides and oxides by H₂, the mean absolute error was 0.46 eV (20% of the mean size) in ωB97M-V, 0.55 (23%) in ωB97M(2) and 0.35 (15%) in CCSD(T). So ωB97M-V missed our pass mark (0.5 eV and 15%). On the 26 reactions by which the slabs' methods were checked, the mean absolute error was 0.72 eV (21% of the mean size) in ωB97M-V, 0.85 (25%) in ωB97M(2) and 0.32 (9.4%) in CCSD(T). On the 3 that burn ligands, the mean absolute error was 1.68 eV (2.7% of the mean size) in ωB97M-V, 1.68 (2.7%) in ωB97M(2) and 0.32 (2.1%) in CCSD(T) (on the 1 that gave a value). No scored case had Rh or Ir.", "enthalpy_at_25_°C_eV": {"ωB97M-V": -1.62, "ωB97M(2)": -1.03}}}, "doses": [{"dose": "Rh(acac)3", "sum": "Rh(acac)3(g) + 6 CH* + 3/2 Si* → Rh(s) + 3/2 SiH3OC(CH3)(CHC(CH3)(O))(g) + 3/2 Hacac(g) + 6 C*", "steps": [{"step": "Rh(acac)3(g) → Rh(acac)3*", "rev-vdW-DF2": [-2.44, 0.0, 3.6, 3.6, 3.5], "r²SCAN+rVV10": [-3.27, 0.0, 3.6, 3.6, 3.5], "optB88-vdW": [-2.52, 0.0, 3.6, 3.6, 3.5], "RPBE": [1.55, 1.55, -21.9, -19.1, -17.1]}, {"step": "Rh(acac)3* → Rh(acac)2* + acac*", "note": "Its top isn't a converged saddle, but is held where a learned potential's was.", "rev-vdW-DF2": [-1.3, 0.82, 5.0, 6.5, 7.5], "r²SCAN+rVV10": [-1.54, 0.94, 3.7, 5.4, 6.6], "optB88-vdW": [-1.12, 0.77, 5.5, 6.9, 7.9], "RPBE": [-0.33, 0.83, 4.8, 6.4, 7.4], "log10_prefactor": 13.7}, {"step": "Rh(acac)2* → Rh(acac)* + acac*", "times": "1/2", "note": "Its top is the highest of several saddles.", "rev-vdW-DF2": [0.8, 1.12, 2.2, 4.3, 5.8], "r²SCAN+rVV10": [0.98, 1.29, 0.4, 2.9, 4.6], "optB88-vdW": [0.78, 1.1, 2.5, 4.5, 6.0], "RPBE": [0.25, 0.79, 5.8, 7.3, 8.3], "bonds_at_the_saddle": "Rh–O 2.73 Å", "log10_prefactor": 14.2}, {"step": "CH* → C* + H*", "times": "6", "rev-vdW-DF2": [0.28, 1.03, 3.5, 5.2, 6.4], "r²SCAN+rVV10": [0.17, 0.98, 3.9, 5.6, 6.8], "optB88-vdW": [0.35, 1.09, 2.8, 4.6, 5.9], "RPBE": [0.37, 1.1, 2.7, 4.5, 5.9], "bonds_at_the_saddle": "C–H 1.61 Å", "log10_prefactor": 14.2}, {"step": "Rh(acac)2* + H* → Rh(acac)* + Hacac*", "times": "1/2", "note": "Its top isn't a converged saddle, but is held where a learned potential's was.", "rev-vdW-DF2": [0.91, 1.64, -3.4, -0.1, 2.3], "r²SCAN+rVV10": [1.15, 1.96, -6.8, -2.9, -0.1], "optB88-vdW": [0.89, 1.56, -2.6, 0.6, 2.8], "RPBE": [0.31, 1.09, 2.4, 4.7, 6.4], "log10_prefactor": 14.3}, {"step": "Rh(acac)* + H* → Rh* + Hacac*", "note": "Its top is the highest of several saddles.", "rev-vdW-DF2": [0.25, 1.12, 1.5, 3.5, 4.9], "r²SCAN+rVV10": [0.26, 1.26, 0.0, 2.3, 3.8], "optB88-vdW": [0.34, 1.16, 1.1, 3.1, 4.6], "RPBE": [0.57, 1.36, -1.1, 1.3, 3.0], "bonds_at_the_saddle": "Rh–O 2.03 Å, O–H 1.41 Å", "log10_prefactor": 13.3}, {"step": "Hacac* → Hacac(g)", "times": "3/2", "rev-vdW-DF2": [1.58, 1.58, 3.0, 5.9, 7.9], "r²SCAN+rVV10": [2.06, 2.06, -2.1, 1.7, 4.3], "optB88-vdW": [1.57, 1.57, 3.2, 6.0, 8.0], "RPBE": [-0.33, 0.0, 13.0, 13.1, 13.1], "log10_prefactor": 19.8}, {"step": "acac* + Si* + 3 H* → SiH3OC(CH3)(CHC(CH3)(O))*", "times": "3/2", "note": "Its lowest proposed path had no saddle. Any further barrier is the height of a pose on that path over the lowest one. In DFT further bonds parted beyond its top. No minimum was found for SiH3*, whose pieces stand for it.", "rev-vdW-DF2": [2.23, 3.17, -20.1, -13.7, -9.2], "r²SCAN+rVV10": [2.54, 3.72, -25.9, -18.5, -13.3], "optB88-vdW": [1.9, 2.72, -15.2, -9.7, -5.8], "RPBE": [1.93, 1.93, -7.8, -3.8, -1.0], "log10_prefactor": 14.2}, {"step": "SiH3OC(CH3)(CHC(CH3)(O))* → SiH3OC(CH3)(CHC(CH3)(O))(g)", "times": "3/2", "rev-vdW-DF2": [1.84, 1.84, -0.8, 2.6, 4.9], "r²SCAN+rVV10": [2.32, 2.32, -6.0, -1.7, 1.3], "optB88-vdW": [1.84, 1.84, -0.8, 2.6, 4.9], "RPBE": [-0.31, 0.0, 13.0, 13.1, 13.1], "log10_prefactor": 18.7}, {"step": "Rh* → Rh(s)", "reaction_energy_eV": {"rev-vdW-DF2": -1.55, "r²SCAN+rVV10": -1.62, "optB88-vdW": -1.47, "RPBE": -1.36}}]}, {"dose": "SiH4", "sum": "3/2 SiH4(g) + 6 C* → 6 CH* + 3/2 Si*", "steps": [{"step": "SiH4(g) → SiH* + 3 H*", "times": "3/2", "note": "No minimum was found for SiH4*, whose pieces stand for it.", "rev-vdW-DF2": [-3.41, 0.0, 5.2, 5.1, 5.1], "r²SCAN+rVV10": [-3.91, 0.0, 5.2, 5.1, 5.1], "optB88-vdW": [-3.11, 0.0, 5.2, 5.1, 5.1], "RPBE": [-2.52, 0.0, 5.2, 5.1, 5.1]}, {"step": "SiH* → Si* + H*", "times": "3/2", "rev-vdW-DF2": [-0.16, 0.56, 7.4, 8.4, 9.1], "r²SCAN+rVV10": [-0.17, 0.59, 7.1, 8.2, 8.9], "optB88-vdW": [-0.1, 0.58, 7.2, 8.2, 9.0], "RPBE": [-0.03, 0.62, 6.8, 7.9, 8.7], "bonds_at_the_saddle": "Si–H 1.55 Å", "log10_prefactor": 13.3}, {"step": "C* + H* → CH*", "times": "6", "rev-vdW-DF2": [-0.28, 0.74, 5.5, 6.9, 7.8], "r²SCAN+rVV10": [-0.17, 0.82, 4.7, 6.2, 7.3], "optB88-vdW": [-0.35, 0.74, 5.5, 6.9, 7.9], "RPBE": [-0.37, 0.73, 5.6, 7.0, 8.0], "bonds_at_the_saddle": "C–H 1.61 Å", "log10_prefactor": 13.4}]}]}, "competing_reactions": {"fastest_steps_of_each_reactant_and_ligand": {"Rh(acac)3*": [{"step": "Rh(acac)3* → Rh(CH3C(O)CHC(CH2)O)(acac)2* + H*", "rev-vdW-DF2": [-1.2, 0.39, 10.1, 10.6, 10.9], "r²SCAN+rVV10": [-1.55, 0.33, 10.7, 11.1, 11.4], "optB88-vdW": [-1.04, 0.5, 8.9, 9.6, 10.1], "RPBE": [0.23, 0.5, 8.9, 9.6, 10.1], "bonds_at_the_saddle": "C–H 1.39 Å", "log10_prefactor": 14.0}, {"step": "Rh(acac)3* → Rh(acac)2* + acac*", "values": "as above"}, {"step": "Rh(acac)3* → Rh(acac)3(g)", "rev-vdW-DF2": [2.44, 2.44, -4.0, 0.6, 3.9], "r²SCAN+rVV10": [3.27, 3.27, -12.9, -6.7, -2.4], "optB88-vdW": [2.52, 2.52, -4.8, 0.0, 3.3], "RPBE": [-1.55, 0.0, 13.0, 13.1, 13.1], "log10_prefactor": 22.1}], "acac*": [{"step": "acac* → CH3C(O)CHC(CH2)O* + H*", "rev-vdW-DF2": [-0.29, 0.39, 10.5, 11.1, 11.4], "r²SCAN+rVV10": [-0.41, 0.32, 11.2, 11.6, 11.9], "optB88-vdW": [-0.25, 0.46, 9.8, 10.4, 10.9], "RPBE": [-0.26, 0.43, 10.1, 10.7, 11.2], "bonds_at_the_saddle": "C–H 1.42 Å", "log10_prefactor": 14.5}]}, "the_precursor_alone": {"about": "One dose and purge of the precursor on the clean face at 400 °C, in rev-vdW-DF2's simulation.", "gases_given_off_less_taken_up_per_nm2": {"H2(g)": 6.1, "CO(g)": 3.5, "Rh(acac)3(g)": -0.58}, "left_on_each_nm2": {"C*": 4.0, "C2*": 0.59}, "one_of_its_routes": "Rh(acac)3(g) → Rh(s) + 6 CO(g) + 21/2 H2(g) + 9 C*", "steps": [{"step": "Rh(acac)3(g) → Rh(acac)3*", "values": "as above"}, {"step": "Rh(acac)3* → Rh(CH3C(O)CHC(CH2)O)(acac)2* + H*", "values": "as above"}, {"step": "Rh(CH3C(O)CHC(CH2)O)(acac)2* → Rh(acac)2* + CH3C(O)CHC(CH2)O*", "rev-vdW-DF2": [-0.39, 0.96, 4.5, 6.2, 7.5], "r²SCAN+rVV10": [-0.4, 1.09, 3.1, 5.1, 6.5], "optB88-vdW": [-0.33, 0.92, 5.0, 6.6, 7.8], "RPBE": [-0.82, 0.56, 8.7, 9.8, 10.5], "bonds_at_the_saddle": "Rh–O 2.72 Å", "log10_prefactor": 14.7}, {"step": "Rh(acac)2* → Rh(CH3C(O)CHC(CH2)O)(acac)* + H*", "rev-vdW-DF2": [-0.42, 0.42, 10.5, 11.1, 11.5], "r²SCAN+rVV10": [-0.53, 0.39, 10.7, 11.3, 11.7], "optB88-vdW": [-0.36, 0.47, 9.9, 10.6, 11.1], "RPBE": [-0.28, 0.41, 10.6, 11.2, 11.6], "bonds_at_the_saddle": "C–H 1.41 Å", "log10_prefactor": 14.8}, {"step": "Rh(CH3C(O)CHC(CH2)O)(acac)* → Rh(acac)* + CH3C(O)CHC(CH2)O*", "note": "Its top is the highest of several saddles.", "rev-vdW-DF2": [0.93, 1.29, 0.2, 2.7, 4.3], "r²SCAN+rVV10": [1.1, 1.36, -0.5, 2.1, 3.8], "optB88-vdW": [0.89, 1.26, 0.6, 2.9, 4.6], "RPBE": [0.27, 1.07, 2.7, 4.7, 6.0], "bonds_at_the_saddle": "Rh–O 2.47 Å", "log10_prefactor": 14.0}, {"step": "Rh(acac)* → Rh(CH3C(O)CHC(CH2)O)* + H*", "rev-vdW-DF2": [-0.53, 0.35, 9.9, 10.3, 10.6], "r²SCAN+rVV10": [-0.7, 0.29, 10.5, 10.8, 11.0], "optB88-vdW": [-0.42, 0.46, 8.8, 9.4, 9.8], "RPBE": [-0.15, 0.61, 7.1, 8.0, 8.7], "bonds_at_the_saddle": "C–H 1.40 Å", "log10_prefactor": 13.4}, {"step": "Rh(CH3C(O)CHC(CH2)O)* → Rh* + CH3C(O)CHC(CH2)O*", "rev-vdW-DF2": [0.39, 0.71, 5.3, 6.6, 7.6], "r²SCAN+rVV10": [0.37, 0.68, 5.6, 6.9, 7.8], "optB88-vdW": [0.41, 0.71, 5.3, 6.6, 7.6], "RPBE": [0.4, 0.77, 4.7, 6.2, 7.2], "bonds_at_the_saddle": "Rh–O 2.38 Å", "log10_prefactor": 12.9}, {"step": "CH3C(O)CHC(CH2)O* → CH2C(O)CHC(CH2)O* + H*", "times": "3", "rev-vdW-DF2": [-0.4, 0.26, 10.7, 10.9, 11.1], "r²SCAN+rVV10": [-0.52, 0.2, 11.3, 11.4, 11.6], "optB88-vdW": [-0.29, 0.39, 9.3, 9.8, 10.2], "RPBE": [-0.12, 0.52, 7.9, 8.7, 9.2], "bonds_at_the_saddle": "C–H 1.44 Å", "log10_prefactor": 13.2}, {"step": "CH2C(O)CHC(CH2)O* → CH2C(O)CHC(CH)O* + H*", "times": "3", "rev-vdW-DF2": [0.54, 1.13, 3.2, 5.1, 6.4], "r²SCAN+rVV10": [0.63, 1.24, 2.0, 4.1, 5.5], "optB88-vdW": [0.62, 1.2, 2.4, 4.4, 5.8], "RPBE": [0.38, 0.99, 4.7, 6.3, 7.4], "bonds_at_the_saddle": "C–H 1.58 Å", "log10_prefactor": 15.0}, {"step": "CH2C(O)CHC(CH)O* → CH2C(O)CHCO* + CH*", "times": "3", "rev-vdW-DF2": [-0.68, 0.52, 7.8, 8.7, 9.4], "r²SCAN+rVV10": [-0.86, 0.52, 7.8, 8.7, 9.4], "optB88-vdW": [-0.59, 0.6, 7.0, 8.1, 8.8], "RPBE": [-0.45, 0.65, 6.4, 7.6, 8.4], "bonds_at_the_saddle": "C–C 1.82 Å", "log10_prefactor": 13.3}, {"step": "CH2C(O)CHCO* → CH2C(CH)O* + CO*", "times": "3", "rev-vdW-DF2": [-0.26, 0.82, 5.4, 6.9, 7.9], "r²SCAN+rVV10": [-0.28, 0.91, 4.4, 6.1, 7.3], "optB88-vdW": [-0.23, 0.81, 5.5, 7.0, 8.0], "RPBE": [-0.44, 0.6, 7.7, 8.8, 9.6], "bonds_at_the_saddle": "C–C 1.83 Å", "log10_prefactor": 14.1}, {"step": "CH2C(CH)O* → CH2C(C)O* + H*", "times": "3", "rev-vdW-DF2": [-0.1, 0.45, 10.3, 10.9, 11.4], "r²SCAN+rVV10": [-0.17, 0.56, 9.1, 10.0, 10.6], "optB88-vdW": [-0.02, 0.47, 10.1, 10.8, 11.3], "RPBE": [-0.04, 0.23, 12.6, 12.9, 13.1], "bonds_at_the_saddle": "C–H 1.55 Å", "log10_prefactor": 14.9}, {"step": "CH2C(C)O* → CH2CO* + C*", "times": "3", "rev-vdW-DF2": [-0.29, 0.55, 8.4, 9.3, 10.0], "r²SCAN+rVV10": [-0.39, 0.65, 7.3, 8.5, 9.3], "optB88-vdW": [-0.27, 0.54, 8.5, 9.4, 10.1], "RPBE": [-0.27, 0.39, 10.1, 10.8, 11.2], "bonds_at_the_saddle": "C–C 1.99 Å", "log10_prefactor": 14.2}, {"step": "CH2CO* → CHCO* + H*", "times": "3", "rev-vdW-DF2": [-0.17, 0.5, 9.6, 10.3, 10.8], "r²SCAN+rVV10": [-0.14, 0.56, 8.9, 9.7, 10.3], "optB88-vdW": [-0.12, 0.55, 9.0, 9.8, 10.4], "RPBE": [-0.26, 0.4, 10.6, 11.2, 11.6], "bonds_at_the_saddle": "C–H 1.54 Å", "log10_prefactor": 14.7}, {"step": "CHCO* → CO* + CH*", "times": "3", "rev-vdW-DF2": [-1.19, 0.24, 11.0, 11.4, 11.7], "r²SCAN+rVV10": [-1.33, 0.2, 11.4, 11.8, 12.0], "optB88-vdW": [-1.13, 0.32, 10.1, 10.7, 11.0], "RPBE": [-1.11, 0.31, 10.2, 10.8, 11.1], "bonds_at_the_saddle": "C–C 1.59 Å", "log10_prefactor": 13.5}, {"step": "CO* → CO(g)", "times": "6", "rev-vdW-DF2": [2.1, 2.1, -5.7, -1.9, 0.7], "r²SCAN+rVV10": [2.3, 2.3, -7.8, -3.7, -0.8], "optB88-vdW": [2.0, 2.0, -4.6, -1.0, 1.5], "RPBE": [1.58, 1.58, -0.2, 2.7, 4.6], "log10_prefactor": 16.6}, {"step": "CH* → C* + H*", "times": "6", "values": "as above"}, {"step": "2 H* → H2*, with no saddle by assumption", "times": "21/2", "note": "Many starts of H2* fell apart as they relaxed on the learned potential PET-MAD, so the simulation lets it split and rejoin with no saddle, beside any path that has one. DFT didn't test that.", "reaction_energy_eV": {"rev-vdW-DF2": 0.57, "r²SCAN+rVV10": 0.62, "optB88-vdW": 0.53, "RPBE": 0.53}}, {"step": "H2* → H2(g)", "times": "21/2", "rev-vdW-DF2": [0.47, 0.47, 9.4, 10.2, 10.7], "r²SCAN+rVV10": [0.65, 0.65, 7.4, 8.6, 9.3], "optB88-vdW": [0.39, 0.39, 10.3, 10.9, 11.3], "RPBE": [0.22, 0.22, 12.0, 12.3, 12.6], "log10_prefactor": 14.3}, {"step": "Rh* → Rh(s)", "values": "as above"}]}, "by_thermodynamics": {"about": "Each reactant's most favourable overall reaction by itself or with the film, whatever its rate, among the calculated solids and this network's gases, by rev-vdW-DF2's free energy at 300 °C.", "Rh(acac)3": {"reaction": "Rh(acac)3(g) → Rh(s) + 27/4 C(s) + 3 CO2(g) + 21/4 CH4(g)", "electronic energy, and free energy at 200, 300 and 400 °C with each gas at 1 bar, in eV": {"rev-vdW-DF2": [-4.12, -9.22, -10.18, -11.11], "r²SCAN+rVV10": [-3.84, -8.94, -9.89, -10.83], "optB88-vdW": [-4.01, -9.11, -10.07, -11.0], "RPBE": [-4.95, -10.05, -11.01, -11.94]}, "agreement": "The functionals agree on the sign at 300 °C, where they differ by up to 1.12 eV, or 11% of its mean size."}, "SiH4": {"reaction": "2 Rh(s) + SiH4(g) → Rh2Si(s) + 2 H2(g)", "electronic energy, and free energy at 200, 300 and 400 °C with each gas at 1 bar, in eV": {"rev-vdW-DF2": [-2.31, -2.84, -2.94, -3.04], "r²SCAN+rVV10": [-2.44, -2.97, -3.07, -3.17], "optB88-vdW": [-2.1, -2.63, -2.73, -2.83], "RPBE": [-2.12, -2.65, -2.75, -2.85]}, "agreement": "The functionals agree on the sign at 300 °C, where they differ by up to 0.34 eV, or 12% of its mean size."}}, "decomposition_in_the_gas": {"method": "Single points in Gaussian bases in our DFT code, on PBE0-D3(BJ) structures, for the single steps that a search with the learned potential OrbMol-v2 found likeliest. Saddles have transition-state theory's rates, and bonds that break without one a ceiling, from rejoining at every collision. The rates are for 10 Pa of the vapour in 100 Pa of N2, and are forward ones alone, so less is lost where the products rejoin. Surfaces, chains and routes of several steps aren't counted, and can be far faster. Against 5 measured rates of silanes' and aluminium alkyls' eliminations at high pressure, the rates were off by a mean factor of 18.1 in ωB97M-V, 19.8 in PBE0-D3(BJ) and 86.0 in r²SCAN-D4. As free-energy barriers, in ωB97M-V, 8 differences between them of over 0.2 eV (0.68 on average) were 29% off, and 100% had the right sign. So ωB97M-V missed our pass mark (tenfold, with differences under 50% off and 85% right in sign). No transition metal's rate was checked, nor the slowing at low pressure. These rates aren't in the simulation.", "Rh(acac)3": {"fastest_at_400_°C": "Rh(acac)3 → Rh(acac)2 + acac", "log10 of a ceiling on the calculated channels' forward rate per second at 200, 300 and 400 °C": {"ωB97M-V": [-8.3, -3.0, 0.8], "PBE0-D3(BJ)": [-8.3, -2.9, 0.8], "r²SCAN-D4": [-11.1, -5.8, -1.7], "ωB97M(2)": [-11.8, -5.9, -1.7]}}, "SiH4": {"fastest_at_400_°C": "SiH4 → SiH2 + H2", "doubts": ["This molecule is one of the check's. At 837 °C and high pressure, ωB97M-V's rate for single molecules is 7.4 times too slow."], "log10 of the calculated channels' forward rate per second at 200, 300 and 400 °C": {"ωB97M-V": [-13.9, -9.4, -6.3], "PBE0-D3(BJ)": [-14.8, -10.2, -6.9], "r²SCAN-D4": [-15.2, -10.5, -7.2], "ωB97M(2)": [-14.9, -10.2, -7.0], "CCSD(T)": [-14.4, -9.8, -6.7]}}}}, "simulated_growth": {"about": "Simulated every 25 °C. Growth is the metal's atoms a nm² in the last cycle, and counts from 0.15. It's unlimited, as in chemical vapour deposition, if it's over 30 or if a dose of the precursor by itself still deposits over a quarter as much after 200 to 1,900 s of it, on the shared steps, which lack any traps or routes that this cycle's add. That deposit may then still be changing, by tenfold or more. What one reactant deposits otherwise is named at about that share, and etching is a net loss of the metal. Such rates assume an endless supply of gas. Self-limited growth needn't be saturated, since the cycle may clear the residues that stop a reactant by itself. A window is where growth is self-limited, the metal's share of the deposit is within 9 at.% of the film's, the precursor doesn't go on depositing with its residues, and no foreign solid is named. One is named only if it's favoured at the end of every dose (in unlimited growth, of the precursor's), among the elements and the incomplete set of compounds, nearly all binary, that were calculated. The face also has to hold over one atom a nm² of each of its foreign elements, even if only in whole ligands, so a solid may be favoured within a window too. Of several, the one that gains most for each of its atoms is named, though another may be more stable. All four functionals put every checked deposition from a halide, a carbonyl or RuO4 too far uphill, by about half of its enthalpy's mean size, so a lack of growth, or etching, may be false even where they agree.", "doubt": "The precursor's carbon has no sink in the model's main runs, so any that stays shuts the face, and limits the growth by assumption. A lack of deposition by the precursor alone, or a window's upper end, is therefore no sign that it's stable. In the other limit, if its carbon can also become graphite with no barrier, which may be too easy, the precursor alone first goes on depositing at 225 °C in rev-vdW-DF2. Only bare C atoms and chains become graphite, so any other fragments can jam the face, and delay that by over 100 K.", "rev-vdW-DF2": {"outcomes": {"50 to 650 °C": "no growth of Rh, with solid Si favoured"}, "°C": [100, 150, 200, 250, 300, 350, 400], "Rh in a cycle": [0, 0, 0, 0, 0, 0, 0], "Rh from the precursor alone, with no sink for its carbon": [0, 0, 0, 0, 0, 0, 0], "Rh from the precursor alone, if its residues can form solids, and its carbon graphite, with no barrier": [0, 0, 0.063, 1.3, 15, 120, 770], "C left in broken ligands by its first dose": [8.2, 8.8, 8.0, 7.2, 6.6, 5.9, 5.2], "at_400_°C_where_the_cycles_give_no_growth": {"left_on_each_nm2": {"Si*": 17, "C*": 3.8, "C2*": 1.1}, "most_limiting_step": "The face is still slowly filling with C, of which the doses remove less than they bring."}}, "r²SCAN+rVV10": {"outcomes": {"50 to 75 °C": "no growth of Rh, with solid Rh3Si4 favoured", "100 to 650 °C": "no growth of Rh, with solid Si favoured"}, "°C": [100, 150, 200, 250, 300, 350, 400], "Rh in a cycle": [0, 0, 0, 0, 0, 0, 0], "Rh from the precursor alone, with no sink for its carbon": [0, 0.0091, 0, 0, 0, 0, 0], "Rh from the precursor alone, if its residues can form solids, and its carbon graphite, with no barrier": [0, 0.02, 0.038, 0.66, 7.9, 73, 460], "C left in broken ligands by its first dose": [8.3, 8.5, 11, 7.8, 7.9, 7.7, 7.3], "at_400_°C_where_the_cycles_give_no_growth": {"left_on_each_nm2": {"Si*": 17, "C2*": 3.0, "C*": 2.9}, "most_limiting_step": "The face is still slowly filling with C, of which the doses remove less than they bring."}}, "optB88-vdW": {"outcomes": {"50 to 650 °C": "no growth of Rh, with solid Si favoured"}, "°C": [100, 150, 200, 250, 300, 350, 400], "Rh in a cycle": [0, 0, 0, 0, 0, 0, 0], "Rh from the precursor alone, with no sink for its carbon": [0.005, 0, 0, 0, 0, 0, 0], "Rh from the precursor alone, if its residues can form solids, and its carbon graphite, with no barrier": [0.0052, 0.014, 0.28, 5.0, 55, 430, 2500], "C left in broken ligands by its first dose": [8.8, 9.8, 8.0, 7.5, 7.0, 6.2, 5.3], "at_400_°C_where_the_cycles_give_no_growth": {"left_on_each_nm2": {"Si*": 16, "C*": 3.2, "C2*": 1.7}, "most_limiting_step": "The face is still slowly filling with C, of which the doses remove less than they bring."}}, "RPBE": {"outcomes": {"50 to 100 °C": "no growth of Rh, with solid Rh3Si4 favoured", "125 to 650 °C": "no growth of Rh, with solid Si favoured"}, "°C": [100, 150, 200, 250, 300, 350, 400], "Rh in a cycle": [0, 0, 0, 0, 0, 0, 0], "Rh from the precursor alone, with no sink for its carbon": [0, 0, 0, 0, 0, 0, 0], "Rh from the precursor alone, if its residues can form solids, and its carbon graphite, with no barrier": [0, 0, 0, 0, 0, 0, 0], "C left in broken ligands by its first dose": [0, 0, 0, 0, 0, 0, 0], "at_400_°C_where_the_cycles_give_no_growth": {"left_on_each_nm2": {"Si*": 16}}}, "rev-vdW-DF2, if every adsorbate crowds every other": {"50 to 150 °C": "no growth of Rh, with solid RhSi favoured", "175 °C": "no growth of Rh, with solid C favoured", "200 to 650 °C": "no growth of Rh, with solid RhSi favoured"}}, "one_simulated_cycle": {"about": "Cycle 100 of rev-vdW-DF2's simulation at 400 °C, on each nm². Only the largest amounts are given.", "doses": [{"dose": "Rh(acac)3", "gases_given_off_less_taken_up": {}, "left_after_its_purge": {"Si*": 17, "C*": 3.8, "C2*": 1.1}}, {"dose": "SiH4", "gases_given_off_less_taken_up": {}, "left_after_its_purge": {"Si*": 17, "C*": 3.8, "C2*": 1.1}}], "atoms_still_piling_up_in_each_cycle": {"C": 0.0055}}, "simulated_window_up_to_400_°C": {"rev-vdW-DF2": "none", "r²SCAN+rVV10": "none", "optB88-vdW": "none", "RPBE": "none", "agreement": "No functional has one.", "rev-vdW-DF2, if every adsorbate crowds every other": "none"}}